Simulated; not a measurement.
{"formula": "CaInMoF6", "space_group": "P-31c", "property": "relaxed structure and formation energy", "method": {"name": "r²SCAN+U (U = 2.7 eV on Mo)", "program": "dft", "known_error": "On oxides and halides with a U in our tests, it missed measured formation enthalpies by 0.03 eV per atom and volumes by 1% on average. Its competing phases and elements may have used any of our builds. Put on one zero, their energies agreed within 0.13 meV per atom in nine of ten, but about one magnetic run in fifty ended in another state."}, "notes": ["A learned potential took the relaxation's first steps, and DFT finished it. No distortion of lower symmetry was looked for, except any that an order of spins or orbitals brings, so the crystal may be unstable against one.", "The hull is built from a list of measured and predicted phases of these elements, in the same method. Most of those were relaxed by a learned potential and then loosely by DFT, which in a few left the potential's cell as it was.", "The energies of the metals with a U, and of O₂, F₂ and Cl₂, each have a shift that is fitted to measured formation enthalpies.", "In our tests on fluorides of Cr and Co, the method favoured the metal's higher valence by about 0.2 eV per metal atom, which bears on the energy above the hull.", "The formation energy is relative to fcc Ca, tetragonal In, Mo's fitted energy and F₂'s fitted energy.", "Our list of phases has no other structure of this formula, so none was compared.", "The gap in r²SCAN+U may be too narrow, but a U on Mo or W can also open a gap in a crystal that is really a metal.", "r²SCAN+U can choose the wrong magnetic order, or give one to a crystal that really has none."], "caution": "Some of these results are doubtful; see the notes after them.", "values": {"formation_energy_eV_per_atom": -2.994, "energy_above_hull_meV_per_atom": 93, "band_gap_eV": 3.77, "gap_is_direct": false, "least_direct_gap_eV": 3.89, "density_g_per_cm3": 3.64, "volume_Å3_per_atom": 18.49, "magnetic_order": "ferromagnetic", "kind_of_order_is_decided_in_this_method": false, "net_moment_μB_per_formula_unit": 3.0, "dimensions_of_bonding": 3, "is_polar": false, "nearest_neighbours_Å": {"Mo–F": 2.07, "Ca–F": 2.27, "In–F": 2.74}, "neighbours": {"Ca": "6 F at 2.27 Å [CaF₆ octahedron, angles 73 to 99°]", "In": "6 F at 2.74 Å [InF₆ octahedron]", "Mo": "6 F at 2.07 Å [MoF₆ octahedron, angles 81 to 95°]", "F": "1 Mo at 2.07 Å, 1 Ca at 2.27 Å and 1 In at 2.74 Å"}, "shortest_distances_of_other_pairs_Å": {"Ca–Mo": 3.41}, "lowest_mixture_of_other_formulas": [{"formula": "InF3", "space_group": "R-3c", "share_of_atoms": 0.444, "formation_energy_eV_per_atom": -2.82, "structure_is_from": "the Materials Project"}, {"formula": "CaF2", "space_group": "Fm-3m", "share_of_atoms": 0.333, "formation_energy_eV_per_atom": -4.259, "structure_is_from": "the Materials Project"}, {"formula": "MoF3", "space_group": "R-3c", "share_of_atoms": 0.148, "formation_energy_eV_per_atom": -2.795, "structure_is_from": "the Materials Project"}, {"formula": "Mo", "share_of_atoms": 0.074}], "energy_above_that_mixture_meV_per_atom": 93}, "structure": {"cell": {"a": 5.905, "c": 11.023}, "sites": [["Ca", "2c", "1/3", "2/3", 0.25], ["In", "2b", 0, 0, 0], ["Mo", "2d", "2/3", "1/3", 0.25], ["F", "12i", 0.0244, 0.3808, 0.6505]], "relaxed_in": "r²SCAN+U (U = 2.7 eV on Mo)", "before_relaxation": {"source": "a calculated one from the Alexandria database", "space_group": "P-31c", "cell": {"a": 6.013, "c": 11.022}, "sites": [["Ca", "2c", "1/3", "2/3", 0.25], ["In", "2b", 0, 0, 0], ["Mo", "2d", "2/3", "1/3", 0.25], ["F", "12i", 0.0225, 0.3813, 0.6491]]}}, "notes_on_the_results": {"notes": ["The lowest orders that were compared lie within 1 meV per magnetic atom of each other, so in this method the crystal would order only below about 10 K, if at all, unless other pairs of spins couple more strongly.", "Through its 6 F, Ca shares edges with 3 Mo, and corners with 6 In. Through its 6 F, In shares corners with 6 Ca and 6 Mo. Through its 6 F, Mo shares edges with 3 Ca, and corners with 6 In.", "The lowest calculated mixture of competing phases rests on the fitted energy of Mo, with which that metal's compounds are usually off by 0.1 eV for each of its atoms, and seldom by over 0.3. Alloys and other metal-rich compounds of Mo are left out in r²SCAN+U, and one of them might lower the mixture.", "The magnetic order is undecided, since the lowest states are too close to rank with confidence.", "The gap depends on the order: in r²SCAN+U and on the same k-points, another state, with opposed spins and no net moment, has a gap that is 0.25 eV wider.", "Occupations of the d shells' natural orbitals, out of 1 for each spin, with U = 2.7 eV on Mo: Mo, majority 0.99 × 2, 0.98, 0.23 × 2 and minority 0.20 × 2, 0.09 × 2, 0.08.", "The band gap is indirect, from a point near k = (0.65, −0.33, 0.3) to M. Both edges of the gap belong to the majority spin. The least direct gap within one spin lies at M. Here k is in the reciprocal axes of the conventional cell."]}, "run_times": {"relaxation_and_ground_state": ["The learned potential PET-MAD, first guess at the structure, which DFT may not use (18 atoms): 13 s on 4 vCPUs (Intel Xeon).", "r²SCAN+U single point, 3 runs (18 atoms, 32 k-points, spin-polarised): from 11 s to 15 s (both of those: light settings) on 4 vCPUs (AMD EPYC), summing to 40 s.", "r²SCAN+U single point, 4 runs (36 atoms, 16 k-points, spin-polarised, light settings): 8 to 13 s each on 16 vCPUs (AMD EPYC), summing to 40 s.", "r²SCAN+U relaxation, 3 runs (18 atoms, spin-polarised): from 15 s to 17 s (both of those: 150 k-points, 2 steps) on 16 vCPUs (AMD EPYC), summing to 48 s.", "r²SCAN+U single point (18 atoms, 32 k-points, light settings): 14 s on 4 vCPUs (AMD EPYC).", "r²SCAN+U single point with band energies, 3 runs (18 atoms, 150 k-points, spin-polarised): from 15 s (bands at 12 k-points) to 22 s (bands at 40 k-points) on 16 vCPUs (AMD EPYC), summing to 56 s.", "Together these used 43 vCPU-minutes."]}}